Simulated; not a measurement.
{"material": "amorphous Sr₀.₆Si₀.₄O₁.₄ on GaN", "family": "amorphous insulators on GaN and silicon carbide", "design": {"channel": "GaN", "host": "Sr", "guest": "Si", "share": 0.4, "nitrogen": 0}, "what": "one periodic stack of amorphous Sr₀.₆Si₀.₄O₁.₄ and GaN(0001), with two interfaces", "formula": "Ga120Sr28H18N120O75Si19", "method": "Quenched from the melt with the learned potential PET-MAD, and partly relaxed in r²SCAN with the channel's inner planes held. The barriers use this stack's line-up, HSE06 edges for the channel, and dielectric-dependent PBE0 edges for the vibrating glass. The channel is two mirrored halves, whose backs are capped with hydrogen and face each other across a gap.", "check_against_measurements": {"summary": "Barriers for holes were compared with 18 photoemission values from three groups, mostly of simple oxides on GaN. A change of insulator within one group's values was 0.63 eV off, against 1.03 eV for predicting no change, but among the metal oxides alone it was hardly better than predicting no change. Barriers for electrons failed the same check (1.6 eV off, no better than no change), and oxynitrides, the interface's own dipole and the other properties are unchecked.", "properties": {"barrier for holes": {"bar": "missed, with an error in a change of 0.63 eV, where 0.5 was allowed and predicting no change gives 1.03", "least_change_taken_as_resolved": "0.65 eV"}}, "failed": {"barrier for electrons": "an error in a change of 1.63 eV, against a bar of 0.50 and 1.60 for predicting no change"}}, "known_limit": "Against 12 measured cases on GaN and SiC, ten of this method's conduction edges were within about 0.8 eV, as often high as low. MgO's was about 3 eV too low, and that of an oxide of Al and Ti 1.5 eV too high. So a change in the barrier for electrons between insulators was no better than predicting none.", "caveats": ["By our own rule, a cell is partly crystallised if its cations' strongest Bragg peak is over half a perfect crystal's. Glassy ones have 0.15 to 0.4 of it, and some lie between.", "The hybrid's gaps of these glasses can miss those of real films by about 2 eV either way. Silica's is 9.9 eV against a measured 8.9 (Afanas'ev and Stesmans, 2000), and MgO's barriers on GaN are 2.3 eV for holes and 0.1 for electrons, against a measured 1.2 and 2.8 (Supardan and colleagues, 2019)."], "quench_ps": 13.8, "partly_crystallised": false, "strongest_bragg_peak_of_the_cations": 0.272, "barriers_ev": {"electrons": 2.46, "holes": 0.747}, "r2scan_gap_at_one_k_point_ev": 1.152, "largest_force_left_ev_angstrom": 0.413, "structure_from_learned_potential": {"lattice_angstrom": [[9.567, 5.524, 0.0], [-9.567, 5.524, 0.0], [0.0, 0.0, 49.356]], "sites_fractional": [["Ga", 0.9944, 0.4982, 0.57], ["Ga", 0.1671, 0.8358, 0.574], ["Ga", 0.9965, 0.9962, 0.5684], ["Ga", 0.157, 0.3221, 0.5697], ["Ga", 0.3361, 0.6664, 0.5685], ["Ga", 0.3298, 0.1704, 0.5686], ["Ga", 0.498, 0.4954, 0.5614], ["Ga", 0.6637, 0.8391, 0.5682], ["Ga", 0.4944, 0.0025, 0.5694], ["Ga", 0.6641, 0.3266, 0.5669], ["Ga", 0.8303, 0.6612, 0.5674], ["Ga", 0.8308, 0.1649, 0.5665], ["N", 0.1658, 0.6654, 0.5583], ["N", 0.3262, 0.0002, 0.5561], ["N", 0.1597, 0.1625, 0.5547], ["N", 0.3272, 0.4923, 0.5565], ["N", 0.4961, 0.8343, 0.5553], ["N", 0.5019, 0.3321, 0.5538], ["N", 0.6638, 0.6682, 0.5561], ["N", 0.8309, 0.9968, 0.5545], ["N", 0.6646, 0.1628, 0.5544], ["N", 0.8315, 0.497, 0.5545], ["N", 0.998, 0.8293, 0.557], ["N", 0.9992, 0.336, 0.5558], ["Ga", 0.1659, 0.6673, 0.5173], ["Ga", 0.3317, 0.9992, 0.5168], ["Ga", 0.1658, 0.1661, 0.5158], ["Ga", 0.3302, 0.4987, 0.5154], ["Ga", 0.4996, 0.8344, 0.5159], ["Ga", 0.5001, 0.331, 0.5145], ["Ga", 0.6683, 0.6689, 0.5152], ["Ga", 0.8336, 0.9997, 0.5155], ["Ga", 0.6661, 0.1654, 0.5154], ["Ga", 0.8337, 0.4993, 0.5155], ["Ga", 0.0016, 0.8337, 0.5168], ["Ga", 0.0001, 0.3344, 0.5161], ["N", 0.0, 0.5, 0.5029], ["N", 0.1667, 0.8333, 0.5029], ["N", 0.0, 0.0, 0.5029], ["N", 0.1667, 0.3333, 0.5029], ["N", 0.3333, 0.6667, 0.5029], ["N", 0.3333, 0.1667, 0.5029], ["N", 0.5, 0.5, 0.5029], ["N", 0.6667, 0.8333, 0.5029], ["N", 0.5, 0.0, 0.5029], ["N", 0.6667, 0.3333, 0.5029], ["N", 0.8333, 0.6667, 0.5029], ["N", 0.8333, 0.1667, 0.5029], ["Ga", 0.0, 0.5, 0.4632], ["Ga", 0.1667, 0.8333, 0.4632], ["Ga", 0.0, 0.0, 0.4632], ["Ga", 0.1667, 0.3333, 0.4632], ["Ga", 0.3333, 0.6667, 0.4632], ["Ga", 0.3333, 0.1667, 0.4632], ["Ga", 0.5, 0.5, 0.4632], ["Ga", 0.6667, 0.8333, 0.4632], ["Ga", 0.5, 0.0, 0.4632], ["Ga", 0.6667, 0.3333, 0.4632], ["Ga", 0.8333, 0.6667, 0.4632], ["Ga", 0.8333, 0.1667, 0.4632], ["N", 0.1667, 0.6667, 0.4503], ["N", 0.3333, 1.0, 0.4503], ["N", 0.1667, 0.1667, 0.4503], ["N", 0.3333, 0.5, 0.4503], ["N", 0.5, 0.8333, 0.4503], ["N", 0.5, 0.3333, 0.4503], ["N", 0.6667, 0.6667, 0.4503], ["N", 0.8333, 1.0, 0.4503], ["N", 0.6667, 0.1667, 0.4503], ["N", 0.8333, 0.5, 0.4503], ["N", 0.0, 0.8333, 0.4503], ["N", 1.0, 0.3333, 0.4503], ["Ga", 0.1667, 0.6667, 0.4106], ["Ga", 0.3333, 1.0, 0.4106], ["Ga", 0.1667, 0.1667, 0.4106], ["Ga", 0.3333, 0.5, 0.4106], ["Ga", 0.5, 0.8333, 0.4106], ["Ga", 0.5, 0.3333, 0.4106], ["Ga", 0.6667, 0.6667, 0.4106], ["Ga", 0.8333, 1.0, 0.4106], ["Ga", 0.6667, 0.1667, 0.4106], ["Ga", 0.8333, 0.5, 0.4106], ["Ga", 0.0, 0.8333, 0.4106], ["Ga", 1.0, 0.3333, 0.4106], ["N", 0.0, 0.5, 0.3976], ["N", 0.1667, 0.8333, 0.3976], ["N", 0.0, 0.0, 0.3976], ["N", 0.1667, 0.3333, 0.3976], ["N", 0.3333, 0.6667, 0.3976], ["N", 0.3333, 0.1667, 0.3976], ["N", 0.5, 0.5, 0.3976], ["N", 0.6667, 0.8333, 0.3976], ["N", 0.5, 0.0, 0.3976], ["N", 0.6667, 0.3333, 0.3976], ["N", 0.8333, 0.6667, 0.3976], ["N", 0.8333, 0.1667, 0.3976], ["Ga", 0.0, 0.5, 0.358], ["Ga", 0.1667, 0.8333, 0.358], ["Ga", 0.0, 0.0, 0.358], ["Ga", 0.1667, 0.3333, 0.358], ["Ga", 0.3333, 0.6667, 0.358], ["Ga", 0.3333, 0.1667, 0.358], ["Ga", 0.5, 0.5, 0.358], ["Ga", 0.6667, 0.8333, 0.358], ["Ga", 0.5, 0.0, 0.358], ["Ga", 0.6667, 0.3333, 0.358], ["Ga", 0.8333, 0.6667, 0.358], ["Ga", 0.8333, 0.1667, 0.358], ["N", 0.1667, 0.6667, 0.345], ["N", 0.3333, 1.0, 0.345], ["N", 0.1667, 0.1667, 0.345], ["N", 0.3333, 0.5, 0.345], ["N", 0.5, 0.8333, 0.345], ["N", 0.5, 0.3333, 0.345], ["N", 0.6667, 0.6667, 0.345], ["N", 0.8333, 1.0, 0.345], ["N", 0.6667, 0.1667, 0.345], ["N", 0.8333, 0.5, 0.345], ["N", 0.0, 0.8333, 0.345], ["N", 1.0, 0.3333, 0.345], ["H", 0.3333, 1.0, 0.3244], ["H", 0.1667, 0.1667, 0.3244], ["H", 0.3333, 0.5, 0.3244], ["H", 0.5, 0.8333, 0.3244], ["H", 0.6667, 0.6667, 0.3244], ["H", 0.6667, 0.1667, 0.3244], ["H", 0.8333, 0.5, 0.3244], ["H", 0.0, 0.8333, 0.3244], ["H", 1.0, 0.3333, 0.3244], ["Ga", 0.0015, 0.4968, 0.0017], ["Ga", 0.1684, 0.8263, 0.998], ["Ga", 0.9981, 0.9976, 0.0009], ["Ga", 0.1638, 0.3284, 0.0006], ["Ga", 0.3352, 0.6661, 0.0021], ["Ga", 0.3277, 0.163, 0.9983], ["Ga", 0.4979, 0.4955, 0.0005], ["Ga", 0.6609, 0.8347, 0.9988], ["Ga", 0.5023, 0.0045, 0.0001], ["Ga", 0.6655, 0.3304, 0.9995], ["Ga", 0.8304, 0.665, 0.005], ["Ga", 0.8327, 0.1655, 0.0003], ["N", 0.1677, 0.665, 0.0141], ["N", 0.3295, 0.9966, 0.0115], ["N", 0.1651, 0.163, 0.0141], ["N", 0.3314, 0.497, 0.013], ["N", 0.4979, 0.8356, 0.0136], ["N", 0.4973, 0.3274, 0.0123], ["N", 0.665, 0.6682, 0.0125], ["N", 0.8297, 0.9959, 0.0125], ["N", 0.6678, 0.1674, 0.0143], ["N", 0.8326, 0.4991, 0.0127], ["N", 0.0016, 0.8293, 0.0118], ["N", 0.9986, 0.3298, 0.0137], ["Ga", 0.1672, 0.6673, 0.0531], ["Ga", 0.333, 0.9999, 0.0518], ["Ga", 0.1674, 0.1667, 0.0529], ["Ga", 0.3325, 0.4991, 0.0528], ["Ga", 0.5001, 0.8344, 0.0529], ["Ga", 0.4992, 0.3314, 0.0521], ["Ga", 0.6653, 0.6673, 0.053], ["Ga", 0.8326, 0.9997, 0.0523], ["Ga", 0.6669, 0.1666, 0.0529], ["Ga", 0.8329, 0.4984, 0.0532], ["Ga", 0.0021, 0.8342, 0.0528], ["Ga", 0.9999, 0.3322, 0.0529], ["N", 0.0, 0.5, 0.0656], ["N", 0.1667, 0.8333, 0.0656], ["N", 0.0, 0.0, 0.0656], ["N", 0.1667, 0.3333, 0.0656], ["N", 0.3333, 0.6667, 0.0656], ["N", 0.3333, 0.1667, 0.0656], ["N", 0.5, 0.5, 0.0656], ["N", 0.6667, 0.8333, 0.0656], ["N", 0.5, 0.0, 0.0656], ["N", 0.6667, 0.3333, 0.0656], ["N", 0.8333, 0.6667, 0.0656], ["N", 0.8333, 0.1667, 0.0656], ["Ga", 0.0, 0.5, 0.1052], ["Ga", 0.1667, 0.8333, 0.1052], ["Ga", 0.0, 0.0, 0.1052], ["Ga", 0.1667, 0.3333, 0.1052], ["Ga", 0.3333, 0.6667, 0.1052], ["Ga", 0.3333, 0.1667, 0.1052], ["Ga", 0.5, 0.5, 0.1052], ["Ga", 0.6667, 0.8333, 0.1052], ["Ga", 0.5, 0.0, 0.1052], ["Ga", 0.6667, 0.3333, 0.1052], ["Ga", 0.8333, 0.6667, 0.1052], ["Ga", 0.8333, 0.1667, 0.1052], ["N", 0.1667, 0.6667, 0.1182], ["N", 0.3333, 1.0, 0.1182], ["N", 0.1667, 0.1667, 0.1182], ["N", 0.3333, 0.5, 0.1182], ["N", 0.5, 0.8333, 0.1182], ["N", 0.5, 0.3333, 0.1182], ["N", 0.6667, 0.6667, 0.1182], ["N", 0.8333, 1.0, 0.1182], ["N", 0.6667, 0.1667, 0.1182], ["N", 0.8333, 0.5, 0.1182], ["N", 0.0, 0.8333, 0.1182], ["N", 1.0, 0.3333, 0.1182], ["Ga", 0.1667, 0.6667, 0.1579], ["Ga", 0.3333, 1.0, 0.1579], ["Ga", 0.1667, 0.1667, 0.1579], ["Ga", 0.3333, 0.5, 0.1579], ["Ga", 0.5, 0.8333, 0.1579], ["Ga", 0.5, 0.3333, 0.1579], ["Ga", 0.6667, 0.6667, 0.1579], ["Ga", 0.8333, 1.0, 0.1579], ["Ga", 0.6667, 0.1667, 0.1579], ["Ga", 0.8333, 0.5, 0.1579], ["Ga", 0.0, 0.8333, 0.1579], ["Ga", 1.0, 0.3333, 0.1579], ["N", 0.0, 0.5, 0.1708], ["N", 0.1667, 0.8333, 0.1708], ["N", 0.0, 0.0, 0.1708], ["N", 0.1667, 0.3333, 0.1708], ["N", 0.3333, 0.6667, 0.1708], ["N", 0.3333, 0.1667, 0.1708], ["N", 0.5, 0.5, 0.1708], ["N", 0.6667, 0.8333, 0.1708], ["N", 0.5, 0.0, 0.1708], ["N", 0.6667, 0.3333, 0.1708], ["N", 0.8333, 0.6667, 0.1708], ["N", 0.8333, 0.1667, 0.1708], ["Ga", 0.0, 0.5, 0.2105], ["Ga", 0.1667, 0.8333, 0.2105], ["Ga", 0.0, 0.0, 0.2105], ["Ga", 0.1667, 0.3333, 0.2105], ["Ga", 0.3333, 0.6667, 0.2105], ["Ga", 0.3333, 0.1667, 0.2105], ["Ga", 0.5, 0.5, 0.2105], ["Ga", 0.6667, 0.8333, 0.2105], ["Ga", 0.5, 0.0, 0.2105], ["Ga", 0.6667, 0.3333, 0.2105], ["Ga", 0.8333, 0.6667, 0.2105], ["Ga", 0.8333, 0.1667, 0.2105], ["N", 0.1667, 0.6667, 0.2235], ["N", 0.3333, 1.0, 0.2235], ["N", 0.1667, 0.1667, 0.2235], ["N", 0.3333, 0.5, 0.2235], ["N", 0.5, 0.8333, 0.2235], ["N", 0.5, 0.3333, 0.2235], ["N", 0.6667, 0.6667, 0.2235], ["N", 0.8333, 1.0, 0.2235], ["N", 0.6667, 0.1667, 0.2235], ["N", 0.8333, 0.5, 0.2235], ["N", 0.0, 0.8333, 0.2235], ["N", 1.0, 0.3333, 0.2235], ["H", 0.3333, 1.0, 0.2441], ["H", 0.1667, 0.1667, 0.2441], ["H", 0.3333, 0.5, 0.2441], ["H", 0.5, 0.8333, 0.2441], ["H", 0.6667, 0.6667, 0.2441], ["H", 0.6667, 0.1667, 0.2441], ["H", 0.8333, 0.5, 0.2441], ["H", 0.0, 0.8333, 0.2441], ["H", 1.0, 0.3333, 0.2441], ["Si", 0.1422, 0.1482, 0.9515], ["Sr", 0.2751, 0.3198, 0.8355], ["O", 0.4971, 0.7761, 0.8538], ["O", 0.5548, 0.5854, 0.7233], ["Si", 0.5383, 0.4249, 0.8822], ["Sr", 0.863, 0.0149, 0.6938], ["O", 0.7991, 0.9698, 0.826], ["O", 0.0625, 0.1013, 0.8413], ["O", 0.3343, 0.676, 0.9629], ["Sr", 0.3468, 0.0713, 0.6307], ["O", 0.5573, 0.1107, 0.8477], ["Sr", 0.3315, 0.9926, 0.926], ["O", 0.6653, 0.7613, 0.7916], ["O", 0.0432, 0.8251, 0.85], ["O", 0.884, 0.1673, 0.8639], ["O", 0.1994, 0.3867, 0.7428], ["O", 0.485, 0.1548, 0.7531], ["O", 0.503, 0.6459, 0.9251], ["Sr", 0.127, 0.9694, 0.8116], ["O", 0.4567, 0.8515, 0.9206], ["Si", 0.9081, 0.039, 0.8523], ["O", 0.7952, 0.6161, 0.7385], ["O", 0.876, 0.3475, 0.7762], ["O", 0.0615, 0.085, 0.7229], ["O", 0.0706, 0.5947, 0.7986], ["O", 0.625, 0.2188, 0.6711], ["O", 0.6907, 0.1869, 0.9194], ["O", 0.9816, 0.0065, 0.6059], ["O", 0.6539, 0.8503, 0.6058], ["Si", 0.677, 0.1757, 0.9516], ["O", 0.5582, 0.6486, 0.6393], ["O", 0.195, 0.7173, 0.8622], ["O", 0.173, 0.8401, 0.6107], ["O", 0.0574, 0.5583, 0.7149], ["O", 0.3713, 0.6534, 0.6054], ["Si", 0.9976, 0.4278, 0.7985], ["O", 0.6166, 0.8316, 0.963], ["O", 0.2835, 0.1429, 0.9613], ["O", 0.1767, 0.7881, 0.9608], ["O", 0.9247, 0.3615, 0.8283], ["Sr", 0.9241, 0.8747, 0.9166], ["O", 0.7281, 0.015, 0.7774], ["Sr", 0.6142, 0.531, 0.7778], ["Si", 0.3769, 0.991, 0.7615], ["O", 0.4964, 0.4901, 0.9647], ["O", 0.8509, 0.1577, 0.6033], ["Sr", 0.3343, 0.751, 0.8213], ["O", 0.5263, 0.0508, 0.9636], ["Sr", 0.2974, 0.2208, 0.7397], ["Sr", 0.6613, 0.6994, 0.8453], ["O", 0.3508, 0.1476, 0.828], ["Sr", 0.4805, 0.6803, 0.6846], ["Si", 0.8049, 0.4793, 0.6162], ["Si", 0.1567, 0.8333, 0.872], ["O", 0.1439, 0.2874, 0.9642], ["O", 0.9161, 0.4037, 0.8816], ["Si", 0.4239, 0.1271, 0.8543], ["O", 0.4786, 0.8355, 0.6463], ["O", 0.2541, 0.5168, 0.6639], ["O", 0.6718, 0.4537, 0.6972], ["O", 0.6267, 0.8966, 0.7069], ["Sr", 0.7923, 0.4581, 0.9168], ["O", 0.3909, 0.8908, 0.7386], ["O", 0.9442, 0.1196, 0.6493], ["Si", 0.7833, 0.9238, 0.794], ["Sr", 0.6434, 0.1606, 0.8021], ["O", 0.4527, 0.4872, 0.8671], ["Sr", 0.8352, 0.4156, 0.7292], ["Sr", 0.6721, 0.0889, 0.6359], ["O", 0.8514, 0.2117, 0.7152], ["O", 0.9603, 0.5011, 0.6085], ["Sr", 0.894, 0.569, 0.8443], ["O", 0.7099, 0.537, 0.8173], ["O", 0.6924, 0.3248, 0.9629], ["Sr", 0.1789, 0.677, 0.752], ["Si", 0.4854, 0.7631, 0.9425], ["O", 0.7444, 0.6432, 0.9383], ["Sr", 0.986, 0.8623, 0.7405], ["Si", 0.9793, 0.1463, 0.6174], ["Sr", 0.9543, 0.18, 0.7563], ["O", 0.7857, 0.7383, 0.6913], ["O", 0.0095, 0.0021, 0.964], ["Si", 0.5133, 0.7509, 0.6239], ["O", 0.3389, 0.6126, 0.7753], ["O", 0.1381, 0.3992, 0.8612], ["Si", 0.1708, 0.6421, 0.9506], ["O", 0.6844, 0.3339, 0.6039], ["O", 0.8037, 0.6187, 0.6044], ["Sr", 0.1849, 0.6492, 0.6358], ["O", 0.8319, 0.9209, 0.8754], ["O", 0.527, 0.4242, 0.9158], ["O", 0.4119, 0.9491, 0.7907], ["O", 0.3412, 0.2311, 0.6026], ["Sr", 0.6227, 0.9891, 0.8802], ["O", 0.3107, 0.9892, 0.8725], ["O", 0.3482, 0.3723, 0.783], ["Sr", 0.0942, 0.3816, 0.6976], ["Si", 0.5763, 0.5557, 0.9369], ["Sr", 0.009, 0.3117, 0.9242], ["Si", 0.6268, 0.3657, 0.6678], ["Sr", 0.5936, 0.0833, 0.7125], ["O", 0.1052, 0.828, 0.903], ["Sr", 0.813, 0.7774, 0.6379], ["O", 0.0386, 0.5092, 0.9655], ["O", 0.1176, 0.3788, 0.7935], ["O", 0.4673, 0.2576, 0.8756], ["Sr", 0.5493, 0.7986, 0.7515], ["Sr", 0.3479, 0.413, 0.6324], ["O", 0.1193, 0.2912, 0.6073], ["Si", 0.2598, 0.4447, 0.7729], ["O", 0.4971, 0.0304, 0.6049], ["O", 0.4754, 0.3329, 0.6585], ["O", 0.1057, 0.1421, 0.9202], ["O", 0.7048, 0.5204, 0.8772], ["Si", 0.9737, 0.3393, 0.8595], ["O", 0.2133, 0.9579, 0.7612], ["O", 0.1598, 0.5843, 0.921], ["O", 0.9335, 0.9576, 0.7812], ["Si", 0.7017, 0.6056, 0.7119], ["O", 0.8138, 0.1697, 0.9634], ["O", 0.7675, 0.4767, 0.6485], ["Sr", 0.3245, 0.6157, 0.8847]]}, "structure_after_r2scan": {"lattice_angstrom": [[9.567, 5.524, 0.0], [-9.567, 5.524, 0.0], [0.0, 0.0, 49.356]], "sites_fractional": [["Ga", 0.9972, 0.5015, 0.5699], ["Ga", 0.1711, 0.84, 0.5737], ["Ga", 0.9992, 0.9994, 0.568], ["Ga", 0.16, 0.3255, 0.5699], ["Ga", 0.3389, 0.6688, 0.5682], ["Ga", 0.333, 0.1741, 0.5692], ["Ga", 0.4999, 0.497, 0.5621], ["Ga", 0.6662, 0.8416, 0.5679], ["Ga", 0.4987, 0.0064, 0.5696], ["Ga", 0.6675, 0.3304, 0.5675], ["Ga", 0.8333, 0.665, 0.5673], ["Ga", 0.8331, 0.1677, 0.5665], ["N", 0.1686, 0.6683, 0.5582], ["N", 0.3304, 0.0042, 0.5562], ["N", 0.1632, 0.166, 0.5548], ["N", 0.3295, 0.4946, 0.5563], ["N", 0.4986, 0.8372, 0.5552], ["N", 0.5047, 0.3345, 0.554], ["N", 0.6657, 0.6701, 0.556], ["N", 0.8333, 0.9998, 0.5543], ["N", 0.6682, 0.1673, 0.5544], ["N", 0.8342, 0.5003, 0.5545], ["N", 0.0012, 0.8327, 0.5568], ["N", 0.0019, 0.3389, 0.5558], ["Ga", 0.1662, 0.6677, 0.5174], ["Ga", 0.3323, 1.0, 0.517], ["Ga", 0.1664, 0.1666, 0.5159], ["Ga", 0.3305, 0.4987, 0.5156], ["Ga", 0.4999, 0.835, 0.516], ["Ga", 0.5005, 0.3313, 0.5148], ["Ga", 0.6683, 0.6689, 0.5154], ["Ga", 0.8339, 0.0002, 0.5155], ["Ga", 0.6664, 0.1661, 0.5156], ["Ga", 0.8338, 0.4995, 0.5156], ["Ga", 0.002, 0.8341, 0.5168], ["Ga", 0.0006, 0.3349, 0.5163], ["N", 0.0, 0.5, 0.5029], ["N", 0.1667, 0.8333, 0.5029], ["N", 0.0, 0.0, 0.5029], ["N", 0.1667, 0.3333, 0.5029], ["N", 0.3333, 0.6667, 0.5029], ["N", 0.3333, 0.1667, 0.5029], ["N", 0.5, 0.5, 0.5029], ["N", 0.6667, 0.8333, 0.5029], ["N", 0.5, 0.0, 0.5029], ["N", 0.6667, 0.3333, 0.5029], ["N", 0.8333, 0.6667, 0.5029], ["N", 0.8333, 0.1667, 0.5029], ["Ga", 0.0, 0.5, 0.4632], ["Ga", 0.1667, 0.8333, 0.4632], ["Ga", 0.0, 0.0, 0.4632], ["Ga", 0.1667, 0.3333, 0.4632], ["Ga", 0.3333, 0.6667, 0.4632], ["Ga", 0.3333, 0.1667, 0.4632], ["Ga", 0.5, 0.5, 0.4632], ["Ga", 0.6667, 0.8333, 0.4632], ["Ga", 0.5, 0.0, 0.4632], ["Ga", 0.6667, 0.3333, 0.4632], ["Ga", 0.8333, 0.6667, 0.4632], ["Ga", 0.8333, 0.1667, 0.4632], ["N", 0.1667, 0.6667, 0.4503], ["N", 0.3333, 1.0, 0.4503], ["N", 0.1667, 0.1667, 0.4503], ["N", 0.3333, 0.5, 0.4503], ["N", 0.5, 0.8333, 0.4503], ["N", 0.5, 0.3333, 0.4503], ["N", 0.6667, 0.6667, 0.4503], ["N", 0.8333, 1.0, 0.4503], ["N", 0.6667, 0.1667, 0.4503], ["N", 0.8333, 0.5, 0.4503], ["N", 0.0, 0.8333, 0.4503], ["N", 1.0, 0.3333, 0.4503], ["Ga", 0.1667, 0.6667, 0.4106], ["Ga", 0.3333, 1.0, 0.4106], ["Ga", 0.1667, 0.1667, 0.4106], ["Ga", 0.3333, 0.5, 0.4106], ["Ga", 0.5, 0.8333, 0.4106], ["Ga", 0.5, 0.3333, 0.4106], ["Ga", 0.6667, 0.6667, 0.4106], ["Ga", 0.8333, 1.0, 0.4106], ["Ga", 0.6667, 0.1667, 0.4106], ["Ga", 0.8333, 0.5, 0.4106], ["Ga", 0.0, 0.8333, 0.4106], ["Ga", 1.0, 0.3333, 0.4106], ["N", 0.0, 0.5, 0.3976], ["N", 0.1667, 0.8333, 0.3976], ["N", 0.0, 0.0, 0.3976], ["N", 0.1667, 0.3333, 0.3976], ["N", 0.3333, 0.6667, 0.3976], ["N", 0.3333, 0.1667, 0.3976], ["N", 0.5, 0.5, 0.3976], ["N", 0.6667, 0.8333, 0.3976], ["N", 0.5, 0.0, 0.3976], ["N", 0.6667, 0.3333, 0.3976], ["N", 0.8333, 0.6667, 0.3976], ["N", 0.8333, 0.1667, 0.3976], ["Ga", 0.0, 0.5, 0.358], ["Ga", 0.1667, 0.8333, 0.358], ["Ga", 0.0, 0.0, 0.358], ["Ga", 0.1667, 0.3333, 0.358], ["Ga", 0.3333, 0.6667, 0.358], ["Ga", 0.3333, 0.1667, 0.358], ["Ga", 0.5, 0.5, 0.358], ["Ga", 0.6667, 0.8333, 0.358], ["Ga", 0.5, 0.0, 0.358], ["Ga", 0.6667, 0.3333, 0.358], ["Ga", 0.8333, 0.6667, 0.358], ["Ga", 0.8333, 0.1667, 0.358], ["N", 0.1667, 0.6667, 0.345], ["N", 0.3333, 1.0, 0.345], ["N", 0.1667, 0.1667, 0.345], ["N", 0.3333, 0.5, 0.345], ["N", 0.5, 0.8333, 0.345], ["N", 0.5, 0.3333, 0.345], ["N", 0.6667, 0.6667, 0.345], ["N", 0.8333, 1.0, 0.345], ["N", 0.6667, 0.1667, 0.345], ["N", 0.8333, 0.5, 0.345], ["N", 0.0, 0.8333, 0.345], ["N", 1.0, 0.3333, 0.345], ["H", 0.3333, 1.0, 0.3244], ["H", 0.1667, 0.1667, 0.3244], ["H", 0.3333, 0.5, 0.3244], ["H", 0.5, 0.8333, 0.3244], ["H", 0.6667, 0.6667, 0.3244], ["H", 0.6667, 0.1667, 0.3244], ["H", 0.8333, 0.5, 0.3244], ["H", 0.0, 0.8333, 0.3244], ["H", 1.0, 0.3333, 0.3244], ["Ga", 0.0036, 0.5004, 0.0002], ["Ga", 0.1679, 0.8282, 0.9979], ["Ga", 0.0003, 0.9974, 0.9999], ["Ga", 0.1654, 0.3297, 0.0006], ["Ga", 0.3383, 0.6687, 0.0027], ["Ga", 0.3315, 0.1646, 0.9994], ["Ga", 0.4966, 0.4952, 0.0022], ["Ga", 0.6646, 0.8366, 0.0009], ["Ga", 0.5036, 0.0046, 0.0011], ["Ga", 0.6689, 0.3317, 0.0001], ["Ga", 0.8192, 0.6612, 0.9945], ["Ga", 0.835, 0.1664, 0.9999], ["N", 0.1697, 0.667, 0.0137], ["N", 0.3305, 0.997, 0.012], ["N", 0.1663, 0.1637, 0.014], ["N", 0.3305, 0.4981, 0.0136], ["N", 0.4997, 0.8368, 0.0144], ["N", 0.5001, 0.3282, 0.0131], ["N", 0.6646, 0.6677, 0.0125], ["N", 0.8351, 0.9996, 0.0128], ["N", 0.6706, 0.1682, 0.0145], ["N", 0.8349, 0.5047, 0.0109], ["N", 0.9951, 0.8239, 0.0096], ["N", 0.0003, 0.3329, 0.013], ["Ga", 0.1669, 0.6672, 0.0528], ["Ga", 0.3326, 0.9995, 0.052], ["Ga", 0.1668, 0.1662, 0.0528], ["Ga", 0.3324, 0.4993, 0.053], ["Ga", 0.5002, 0.8344, 0.0533], ["Ga", 0.4998, 0.3315, 0.0526], ["Ga", 0.6679, 0.6674, 0.0522], ["Ga", 0.8339, 0.0006, 0.0524], ["Ga", 0.6675, 0.1671, 0.053], ["Ga", 0.8335, 0.5016, 0.0515], ["Ga", 0.9988, 0.8308, 0.051], ["Ga", 0.9998, 0.333, 0.0525], ["N", 0.0, 0.5, 0.0656], ["N", 0.1667, 0.8333, 0.0656], ["N", 0.0, 0.0, 0.0656], ["N", 0.1667, 0.3333, 0.0656], ["N", 0.3333, 0.6667, 0.0656], ["N", 0.3333, 0.1667, 0.0656], ["N", 0.5, 0.5, 0.0656], ["N", 0.6667, 0.8333, 0.0656], ["N", 0.5, 0.0, 0.0656], ["N", 0.6667, 0.3333, 0.0656], ["N", 0.8333, 0.6667, 0.0656], ["N", 0.8333, 0.1667, 0.0656], ["Ga", 0.0, 0.5, 0.1052], ["Ga", 0.1667, 0.8333, 0.1052], ["Ga", 0.0, 0.0, 0.1052], ["Ga", 0.1667, 0.3333, 0.1052], ["Ga", 0.3333, 0.6667, 0.1052], ["Ga", 0.3333, 0.1667, 0.1052], ["Ga", 0.5, 0.5, 0.1052], ["Ga", 0.6667, 0.8333, 0.1052], ["Ga", 0.5, 0.0, 0.1052], ["Ga", 0.6667, 0.3333, 0.1052], ["Ga", 0.8333, 0.6667, 0.1052], ["Ga", 0.8333, 0.1667, 0.1052], ["N", 0.1667, 0.6667, 0.1182], ["N", 0.3333, 1.0, 0.1182], ["N", 0.1667, 0.1667, 0.1182], ["N", 0.3333, 0.5, 0.1182], ["N", 0.5, 0.8333, 0.1182], ["N", 0.5, 0.3333, 0.1182], ["N", 0.6667, 0.6667, 0.1182], ["N", 0.8333, 1.0, 0.1182], ["N", 0.6667, 0.1667, 0.1182], ["N", 0.8333, 0.5, 0.1182], ["N", 0.0, 0.8333, 0.1182], ["N", 1.0, 0.3333, 0.1182], ["Ga", 0.1667, 0.6667, 0.1579], ["Ga", 0.3333, 1.0, 0.1579], ["Ga", 0.1667, 0.1667, 0.1579], ["Ga", 0.3333, 0.5, 0.1579], ["Ga", 0.5, 0.8333, 0.1579], ["Ga", 0.5, 0.3333, 0.1579], ["Ga", 0.6667, 0.6667, 0.1579], ["Ga", 0.8333, 1.0, 0.1579], ["Ga", 0.6667, 0.1667, 0.1579], ["Ga", 0.8333, 0.5, 0.1579], ["Ga", 0.0, 0.8333, 0.1579], ["Ga", 1.0, 0.3333, 0.1579], ["N", 0.0, 0.5, 0.1708], ["N", 0.1667, 0.8333, 0.1708], ["N", 0.0, 0.0, 0.1708], ["N", 0.1667, 0.3333, 0.1708], ["N", 0.3333, 0.6667, 0.1708], ["N", 0.3333, 0.1667, 0.1708], ["N", 0.5, 0.5, 0.1708], ["N", 0.6667, 0.8333, 0.1708], ["N", 0.5, 0.0, 0.1708], ["N", 0.6667, 0.3333, 0.1708], ["N", 0.8333, 0.6667, 0.1708], ["N", 0.8333, 0.1667, 0.1708], ["Ga", 0.0, 0.5, 0.2105], ["Ga", 0.1667, 0.8333, 0.2105], ["Ga", 0.0, 0.0, 0.2105], ["Ga", 0.1667, 0.3333, 0.2105], ["Ga", 0.3333, 0.6667, 0.2105], ["Ga", 0.3333, 0.1667, 0.2105], ["Ga", 0.5, 0.5, 0.2105], ["Ga", 0.6667, 0.8333, 0.2105], ["Ga", 0.5, 0.0, 0.2105], ["Ga", 0.6667, 0.3333, 0.2105], ["Ga", 0.8333, 0.6667, 0.2105], ["Ga", 0.8333, 0.1667, 0.2105], ["N", 0.1667, 0.6667, 0.2235], ["N", 0.3333, 1.0, 0.2235], ["N", 0.1667, 0.1667, 0.2235], ["N", 0.3333, 0.5, 0.2235], ["N", 0.5, 0.8333, 0.2235], ["N", 0.5, 0.3333, 0.2235], ["N", 0.6667, 0.6667, 0.2235], ["N", 0.8333, 1.0, 0.2235], ["N", 0.6667, 0.1667, 0.2235], ["N", 0.8333, 0.5, 0.2235], ["N", 0.0, 0.8333, 0.2235], ["N", 1.0, 0.3333, 0.2235], ["H", 0.3333, 1.0, 0.2441], ["H", 0.1667, 0.1667, 0.2441], ["H", 0.3333, 0.5, 0.2441], ["H", 0.5, 0.8333, 0.2441], ["H", 0.6667, 0.6667, 0.2441], ["H", 0.6667, 0.1667, 0.2441], ["H", 0.8333, 0.5, 0.2441], ["H", 0.0, 0.8333, 0.2441], ["H", 1.0, 0.3333, 0.2441], ["Si", 0.1598, 0.1574, 0.9518], ["Sr", 0.3118, 0.3651, 0.8378], ["O", 0.5357, 0.8057, 0.8536], ["O", 0.5764, 0.6072, 0.7228], ["Si", 0.5933, 0.4723, 0.8852], ["Sr", 0.8921, 0.0521, 0.6949], ["O", 0.8327, 0.9988, 0.8261], ["O", 0.0985, 0.143, 0.8402], ["O", 0.3532, 0.6893, 0.9633], ["Sr", 0.363, 0.081, 0.6312], ["O", 0.6019, 0.147, 0.8474], ["Sr", 0.3668, 0.0185, 0.9271], ["O", 0.7054, 0.7957, 0.7905], ["O", 0.1072, 0.8772, 0.8485], ["O", 0.911, 0.1951, 0.8633], ["O", 0.2361, 0.4252, 0.7457], ["O", 0.5356, 0.2099, 0.7554], ["O", 0.5437, 0.6653, 0.929], ["Sr", 0.1874, 0.0275, 0.8112], ["O", 0.4829, 0.8597, 0.9205], ["Si", 0.9438, 0.0727, 0.8516], ["O", 0.8261, 0.6576, 0.7379], ["O", 0.9221, 0.3909, 0.779], ["O", 0.096, 0.1276, 0.7231], ["O", 0.1151, 0.6408, 0.8009], ["O", 0.6477, 0.2394, 0.6711], ["O", 0.6757, 0.1804, 0.9199], ["O", 0.9854, 0.012, 0.6053], ["O", 0.6574, 0.8554, 0.6052], ["Si", 0.6795, 0.1727, 0.9521], ["O", 0.5644, 0.6561, 0.6392], ["O", 0.2493, 0.7625, 0.8632], ["O", 0.1859, 0.8513, 0.6103], ["O", 0.0949, 0.6044, 0.7194], ["O", 0.376, 0.6561, 0.6049], ["Si", 0.0441, 0.4743, 0.8011], ["O", 0.6365, 0.8524, 0.9651], ["O", 0.2974, 0.1491, 0.9622], ["O", 0.1914, 0.7995, 0.9606], ["O", 0.9746, 0.4103, 0.8312], ["Sr", 0.9633, 0.9007, 0.9141], ["O", 0.761, 0.0499, 0.7779], ["Sr", 0.6582, 0.5643, 0.7797], ["Si", 0.4193, 0.0471, 0.7631], ["O", 0.4831, 0.479, 0.9662], ["O", 0.8545, 0.1636, 0.6031], ["Sr", 0.381, 0.8018, 0.8216], ["O", 0.5316, 0.0458, 0.9646], ["Sr", 0.3406, 0.2723, 0.7385], ["Sr", 0.702, 0.7346, 0.8453], ["O", 0.4014, 0.207, 0.8326], ["Sr", 0.5024, 0.7057, 0.6845], ["Si", 0.8142, 0.4928, 0.6164], ["Si", 0.2125, 0.8811, 0.8718], ["O", 0.1591, 0.296, 0.964], ["O", 0.9387, 0.4241, 0.884], ["Si", 0.4802, 0.1775, 0.8566], ["O", 0.4815, 0.8419, 0.6451], ["O", 0.2703, 0.5352, 0.6646], ["O", 0.7003, 0.477, 0.6984], ["O", 0.6518, 0.9306, 0.7051], ["Sr", 0.8086, 0.4518, 0.9196], ["O", 0.4379, 0.9422, 0.7422], ["O", 0.9425, 0.1193, 0.6485], ["Si", 0.8196, 0.9592, 0.7938], ["Sr", 0.6832, 0.2065, 0.8025], ["O", 0.4952, 0.5195, 0.8704], ["Sr", 0.8715, 0.459, 0.7332], ["Sr", 0.6811, 0.092, 0.6374], ["O", 0.8864, 0.2529, 0.7177], ["O", 0.9679, 0.511, 0.6083], ["Sr", 0.9436, 0.6169, 0.8475], ["O", 0.7585, 0.5744, 0.8195], ["O", 0.6912, 0.3204, 0.9633], ["Sr", 0.221, 0.7318, 0.7554], ["Si", 0.5093, 0.7788, 0.9442], ["O", 0.7606, 0.6419, 0.9556], ["Sr", 0.0246, 0.9063, 0.7413], ["Si", 0.9827, 0.1509, 0.617], ["Sr", 0.9939, 0.2214, 0.7584], ["O", 0.799, 0.7585, 0.6893], ["O", 0.0216, 0.0124, 0.9629], ["Si", 0.5177, 0.7555, 0.6234], ["O", 0.3777, 0.6593, 0.7759], ["O", 0.1648, 0.4196, 0.8682], ["Si", 0.1912, 0.6576, 0.9503], ["O", 0.6906, 0.3483, 0.6044], ["O", 0.8138, 0.6319, 0.6044], ["Sr", 0.1975, 0.6618, 0.636], ["O", 0.8741, 0.9535, 0.8747], ["O", 0.581, 0.4589, 0.9192], ["O", 0.4334, 0.0047, 0.7938], ["O", 0.3491, 0.238, 0.6031], ["Sr", 0.6542, 0.0175, 0.8804], ["O", 0.366, 0.0375, 0.8746], ["O", 0.3947, 0.4223, 0.785], ["Sr", 0.1271, 0.4254, 0.7019], ["Si", 0.5964, 0.5644, 0.9437], ["Sr", 0.0704, 0.3462, 0.9211], ["Si", 0.6477, 0.386, 0.6692], ["Sr", 0.6319, 0.1257, 0.7143], ["O", 0.1492, 0.8659, 0.902], ["Sr", 0.8211, 0.7915, 0.6384], ["O", 0.0556, 0.5206, 0.964], ["O", 0.166, 0.4276, 0.7969], ["O", 0.5484, 0.3102, 0.8782], ["Sr", 0.5867, 0.8319, 0.7506], ["Sr", 0.3545, 0.418, 0.6348], ["O", 0.1244, 0.2962, 0.6075], ["Si", 0.3029, 0.4909, 0.775], ["O", 0.5115, 0.0432, 0.6047], ["O", 0.4934, 0.3518, 0.6613], ["O", 0.138, 0.1567, 0.9199], ["O", 0.7596, 0.5845, 0.8824], ["Si", 0.0037, 0.3676, 0.8619], ["O", 0.2591, 0.0209, 0.7593], ["O", 0.1906, 0.607, 0.9206], ["O", 0.9724, 0.9994, 0.7814], ["Si", 0.7255, 0.6318, 0.7115], ["O", 0.82, 0.1733, 0.9628], ["O", 0.7826, 0.4957, 0.6487], ["Sr", 0.3671, 0.6527, 0.8857]]}, "definitions": "The barrier for holes is the channel's valence edge less the insulator's, and that for electrons is the insulator's conduction edge less the channel's. By our own rule, the glass's valence edge passes over one filled level for every 20 anions, which in oxides usually puts it 0.2 to 0.7 eV under the highest, and with nitrogen can put it further. Its conduction edge passes over up to as many empty levels that are spread over fewer than ten atoms.", "run_times": ["r²SCAN and HSE06 on the channel's crystal (4 atoms): 11 s on 16 vCPUs (Intel Xeon).", "melt, quench and vibrations of the glass with PET-MAD, 6 runs (108 atoms): 1,565 to 3,192 s each on 4 vCPUs (AMD EPYC).", "r²SCAN relaxation of the glass in the DFT code, 6 runs (108 atoms): 127 to 496 s each on 16 vCPUs (AMD EPYC, Intel Xeon).", "levels of the glass in the DFT code, once with HSE06 and twice with dielectric-dependent PBE0, 6 runs (108 atoms): 203 to 370 s each on 16 vCPUs (AMD EPYC, Intel Xeon).", "melt and quench of the insulator on the channel with PET-MAD, 10 runs (290 atoms): 1,551 to 13,207 s each on 16 vCPUs (AMD EPYC).", "r²SCAN relaxation of the stack in the DFT code, 10 runs (380 atoms): 434 to 940 s each on 16 vCPUs (AMD EPYC, Intel Xeon)."]}